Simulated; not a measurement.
{"formula": "Mg6AgZn2", "space_group": "P-3m1", "property": "Bader charges", "method": {"name": "r²SCAN, with Bader's analysis of the density", "program": "our DFT code", "known_error": "In our tests on over 100 crystals, our DFT code's and VASP's mean charges of an element differed by 0.01 e in the median, and by about 0.3 e at most, in perchlorates, where our DFT code's match a calculation with all the electrons."}, "notes": ["Sites are numbered by element in the order of the structure's list, and are given only where an element's atoms differ by 0.05 e or more.", "A Bader charge is not an oxidation state: in a salt it's usually smaller, and in an alloy it also counts how the atoms share the space.", "Our own script averages the atoms' charges, and gives any maximum of the density on a bond between two like atoms of a non-metal or metalloid to those atoms.", "Electrons between the atoms, as in an electride, count as an atom's unless the density has a maximum there."], "structure": {"cell": {"a": 4.764, "c": 8.724}, "sites": [["Mg", "2c", 0, 0, 0.3143], ["Mg", "2d", "1/3", "2/3", 0.0986], ["Mg", "2d", "1/3", "2/3", 0.4485], ["Ag", "1a", 0, 0, 0], ["Zn", "2d", "1/3", "2/3", 0.7689]], "relaxed_in": "r²SCAN", "starting_structure": "a calculated one from the Alexandria database"}, "values": {"mean_charges_e": {"Mg": 1.18, "Ag": -1.95, "Zn": -2.57}, "charges_of_unlike_sites_e": {"Mg1": 1.31, "Mg2": 1.51, "Mg3": 0.72}, "mean_basin_volumes_Å3": {"Mg": 9.9, "Ag": 33.8, "Zn": 39.1}}, "ground_state": {"method": "r²SCAN", "program": "our DFT code", "energy_above_hull_meV_per_atom": 66, "magnetic_order": "none"}, "run_times": {"this_property": ["Our DFT code, r²SCAN single point with Bader charges (9 atoms, 576 k-points): 21 s on 4 vCPUs (AMD EPYC)."]}}